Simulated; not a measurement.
{"formula": "BaMg5Bi4", "space_group": "P-3m1", "property": "point defect", "of": {"defect": "Li on Mg's site", "site": ["Mg", "1b", 0, 0, 0.5]}, "method": {"name": "HSE06 supercell at one k-point, with the atoms held where r²SCAN+rVV10 left them after a search in PBEsol, and corrected for its size", "program": "VASP 6.6.1, with our DFT code for the band gap and the permittivities, and pydefect 0.10.1 for the correction"}, "notes": ["Only the nearest neighbours are listed, so longer bonds may be left out.", "A shallow level's depth isn't the hybrid's own, since the model takes its mass and permittivity from the study in r²SCAN.", "The remaining notes are on the crystal's structure and ground state.", "Without spin–orbit coupling, the gap in r²SCAN+rVV10 of a compound of Pb, Bi or Po can be far wider than the real one, as it is in PbTe and Bi₂Te₃.", "With spin–orbit coupling a gap in r²SCAN+rVV10 is usually too narrow, so it needn't be nearer the real one than the gap without."], "caution": "Some of these results are doubtful; see the notes after them.", "structure": {"cell": {"a": 4.756, "c": 15.643}, "sites": [["Ba", "1a", 0, 0, 0], ["Mg", "1b", 0, 0, 0.5], ["Mg", "2d", "1/3", "2/3", 0.2048], ["Mg", "2d", "1/3", "2/3", 0.67], ["Bi", "2d", "1/3", "2/3", 0.3962], ["Bi", "2d", "1/3", "2/3", 0.8581]], "relaxed_in": "r²SCAN+rVV10", "starting_structure": "a calculated one, made by putting other elements into a structure from the Materials Project or the Crystallography Open Database and relaxing it with the learned potential PET-OMat"}, "values": {"host_band_gap_eV": 0.59, "stable_charges": [0, -1], "transition_levels": [{"charges": "0/-1", "above_valence_band_eV": 0.0, "below_conduction_band_eV": 0.59, "kind": "shallow acceptor"}]}, "ground_state": {"method": "r²SCAN+rVV10", "program": "our DFT code", "energy_above_hull_meV_per_atom": 7, "magnetic_order": "none"}, "notes_on_the_results": {"notes": ["Charges from +1 to −1 were calculated, in a supercell of 60 atoms whose images lie 9.5 Å apart. There, at one mean-value k-point, away from Γ, VASP relaxed ten defect structures with PBEsol, and then, with r²SCAN+rVV10, the best at each charge that the defect held. A relaxation stops, often at its first step in the second functional, once it is predicted to gain under 4 meV more in the first or 8 meV in the second, and that gain is counted. One that runs out of steps may have up to 50 meV left. The size correction (after Kumagai and Oba) uses a static permittivity of 23 to 24 by axis. Of three sites it is on the one that is lowest at a charge of −1, by 0.16 and 0.34 eV in PBEsol. Its other charges were started only there, and on another site its levels may differ.", "VASP then ran HSE06 on two of the defect's structures and on the perfect cell, with the atoms held. Those are the states that were stable in r²SCAN or might become so, and the hybrid hasn't tested any other charge. The valence-band top is the perfect cell's highest level, moved by r²SCAN's step from its k-point to the true top, and the gap of 0.6 eV is HSE06's by our DFT code. Spin–orbit coupling is left out, and may narrow that gap by up to about 1 eV.", "As the Fermi level rises through the gap, the defect's charge goes from 0 to −1. (0/−1) is shallow: no deeper state of its hole was found, and a hydrogen-like model with a calculated band mass of 0.3 free-electron masses binds it by under 0.01 eV. No positive state was found to be stable in the gap.", "Counting from the valence-band top, the study from r²SCAN+rVV10's energies, in the same gap, has (0/−1) shallow, under 0.01 eV from the valence-band top by a hydrogen-like model.", "At a charge of −1, it has 6 Bi at 3.18 to 3.23 Å and 6 Mg at 3.77 Å, where Mg had 6 Bi at 3.19 Å and 6 Mg at 3.82 Å.", "In HSE06 some of the charge is in a band at a charge of 0, so that state is left out.", "These further numbers aren't settled. A state at a charge of 0 isn't counted, since some of the charge is in a band. If it is counted, then by HSE06's own states, at 0 and −1, (0/−1) lies 0.15 eV inside the valence band. The energy of so spread a hole depends on the cell. At its one k-point, the perfect crystal's highest filled level lies 0.30 eV below the valence-band top, and the hole gains up to 0.07 eV by exchange with itself."], "on_the_method": {"known_error": "Only two deep acceptors' levels were checked, which were 0.06 and 0.13 eV deeper than measured."}}, "run_times": {"this_property": ["Our DFT code, r²SCAN single point, 2 runs (10 atoms): 6 s (36 k-points) and 8 s (144 k-points) on 4 vCPUs (AMD EPYC).", "Our DFT code, r²SCAN single point with band energies (10 atoms, 98 k-points, bands at 76 k-points): 11 s on 16 vCPUs (AMD EPYC).", "Our DFT code, r²SCAN single point with band energies, 3 runs (10 atoms, 98 k-points): from 8 s (bands at 5 k-points) to 12 s (bands at 26 k-points) on 4 vCPUs (AMD EPYC), summing to 31 s.", "Our DFT code, HSE06 single point with band energies (10 atoms, 72 k-points, bands at 1 k-point): 69 s on 16 vCPUs (AMD EPYC).", "Our DFT code, r²SCAN single point with band energies (10 atoms, 72 k-points, bands at 4 k-points): 5 s on 4 vCPUs (AMD EPYC).", "Our DFT code, r²SCAN DFPT Γ-point phonons, permittivity and Born charges with their ground state (10 atoms, 144 k-points, 1,125-point k-mesh for the density and further k-points of its own for the field's response): 2.6 min on 16 vCPUs (AMD EPYC).", "pydefect, finite-size charge corrections, 10 runs: 2 s each on 4 vCPUs, summing to 20 s.", "Its runs, timed or not, include those on the perfect crystal, and the semilocal search for the defect's structures."]}}